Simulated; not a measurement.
{"formula": "Ba2InBi2", "space_group": "Cmc2_1", "property": "band gap", "method": {"name": "HSE06, without phonons or spin–orbit coupling, but for the values that name the coupling", "program": "dft", "known_error": "In our tests HSE06 closed several narrow gaps, of up to 0.3 eV, and an optical one of 0.75 eV. A zero can also be false where the real crystal has a lower symmetry."}, "caution": "The crystal's structure or ground state is in some doubt; see the notes after the results.", "structure": {"cell": {"a": 4.975, "b": 18.279, "c": 9.159}, "sites": [["Ba", "4a", 0, 0.0323, 0], ["Ba", "4a", 0, 0.2026, 0.3564], ["In", "4a", 0, 0.4087, 0.1439], ["Bi", "4a", 0, 0.1729, 0.7377], ["Bi", "4a", 0, 0.4393, 0.7863]], "relaxed_in": "r²SCAN+rVV10", "starting_structure": "a calculated one from the Alexandria database"}, "values": {"band_gap_eV": 0.0, "band_gap_with_spin_orbit_eV": 0.0}, "ground_state": {"method": "r²SCAN+rVV10", "program": "dft", "energy_above_hull_meV_per_atom": 70, "band_gap_eV": 0.0, "band_gap_with_spin_orbit_eV": 0.0, "magnetic_order": "none"}, "notes_on_the_results": {"notes": ["When HSE06 is made self-consistent with spin–orbit coupling, there is still no gap.", "The remaining notes are on the crystal's structure and ground state.", "Started from a learned potential's guess instead, DFT relaxes the crystal into another form, with space group Cmc2_1 and 39.21 Å³ per atom, which is 4 meV per atom lower."]}, "run_times": {"this_property": ["HSE06 single point with band energies (10 atoms, 48 k-points, bands at 6 k-points): 25 s on 32 vCPUs (AMD EPYC).", "r²SCAN+SOC single point with band energies (10 atoms, 80 k-points, with a search for the band edges over many further k-points): 73 s on 16 vCPUs (AMD EPYC).", "HSE06+SOC single point with band energies (10 atoms, 48 k-points, bands at 2 k-points): 3.8 min on 32 vCPUs (AMD EPYC).", "r²SCAN single point, 2 runs (10 atoms): 15 s (24 k-points) and 53 s (240 k-points) on 4 vCPUs (Intel Xeon).", "r²SCAN single point with band energies (10 atoms, 144 k-points, bands at 118 k-points): 31 s on 16 vCPUs (AMD EPYC).", "Together these used 2.8 vCPU-hours."]}}